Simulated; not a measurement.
{"formula": "Mg3Zn2Al", "space_group": "Fd-3m", "property": "relaxed structure and formation energy", "method": {"name": "r²SCAN", "program": "dft", "known_error": "On alloys and other crystals with few anions or none in our tests, it missed measured formation enthalpies by 0.05 eV per atom and volumes by 1.5% on average. Its competing phases and elements may have used any of our builds. Put on one zero, their energies agreed within 0.13 meV per atom in nine of ten, but about one magnetic run in fifty ended in another state."}, "notes": ["A learned potential took the relaxation's first steps, and DFT finished it. No distortion of lower symmetry was looked for, except any that an order of spins or orbitals brings, so the crystal may be unstable against one.", "The hull is built from a list of measured and predicted phases of these elements, in the same method. Most of those were relaxed by a learned potential and then loosely by DFT, which in a few left the potential's cell as it was.", "The states at the Fermi level are averaged over about 0.1 eV.", "The formation energy is relative to hcp Mg, hcp Zn and fcc Al.", "Our list of phases has no other structure of this formula, so none was compared."], "values": {"formation_energy_eV_per_atom": -0.094, "energy_above_hull_meV_per_atom": 0, "cohesive_energy_eV_per_atom": 2.04, "band_gap_eV": 0.0, "states_at_fermi_level_per_eV_per_atom": 0.28, "unenhanced_sommerfeld_coefficient_mJ_per_K2_per_mol_of_atoms": 0.65, "density_g_per_cm3": 3.51, "volume_Å3_per_atom": 18.19, "magnetic_order": "none", "dimensions_of_bonding": 3, "is_polar": false, "nearest_neighbours_Å": {"Zn–Al": 2.62, "Mg–Zn": 2.83}, "neighbours": {"Mg": "4 Zn (2 at 2.83 and 2 at 3.04 Å), 2 Al at 3.06 Å and 8 Mg (4 at 3.16 and 4 at 3.29 Å)", "Zn": "3 Al at 2.62 Å, 6 Mg (3 at 2.83 and 3 at 3.04 Å) and 3 Zn at 2.89 Å [icosahedron]", "Al": "6 Zn at 2.62 Å and 6 Mg at 3.06 Å [icosahedron]"}, "lowest_mixture_of_other_formulas": [{"formula": "MgZn2", "space_group": "P6_3/mmc", "share_of_atoms": 0.5, "formation_energy_eV_per_atom": -0.165, "structure_is_from": "the Materials Project"}, {"formula": "Mg3Al2", "space_group": "P4_132", "share_of_atoms": 0.417, "formation_energy_eV_per_atom": -0.018, "structure_is_from": "OQMD"}, {"formula": "Mg", "share_of_atoms": 0.083}], "energy_above_that_mixture_meV_per_atom": -4}, "structure": {"origin_choice": 2, "cell": {"a": 12.042}, "sites": [["Mg", "48f", 0.432, 0.125, 0.125], ["Zn", "32e", 0.2098, 0.2098, 0.2098], ["Al", "16c", 0, 0, 0]], "relaxed_in": "r²SCAN", "before_relaxation": {"source": "a guess, made by putting other elements into another crystal's structure, and relaxing or resizing it with learned potentials", "space_group": "Fd-3m", "origin_choice": 2, "cell": {"a": 12.004}, "sites": [["Mg", "48f", 0.4304, 0.125, 0.125], ["Zn", "32e", 0.2105, 0.2105, 0.2105], ["Al", "16c", 0, 0, 0]]}}, "notes_on_the_results": {"notes": ["The relaxed crystal is itself among the listed phases, one built by analogy with a form of Mg₃Ni₂Ga.", "No lower state came from starting with parallel spins."]}, "run_times": {"relaxation_and_ground_state": ["The learned potential PET-MAD, first guess at the structure, which DFT may not use (24 atoms): 7 s on 4 vCPUs (AMD EPYC).", "r²SCAN single point, 5 runs (24 atoms): from 10 s (4×4×4 k-mesh, light settings) to 27 s (4×4×4 k-mesh, spin-polarised, light settings) on 4 vCPUs (AMD EPYC), summing to 96 s.", "r²SCAN relaxation (24 atoms, 5×5×5 k-mesh, 4 steps): 7 s on 16 vCPUs (AMD EPYC).", "r²SCAN single point with band energies (24 atoms, 5×5×5 k-mesh, bands at 29 k-points): 9 s on 16 vCPUs (AMD EPYC).", "Together these used 11 vCPU-minutes."]}}